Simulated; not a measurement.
{"formula": "YMnNi2", "space_group": "R-3m", "property": "electric field gradients and quadrupole couplings", "method": {"name": "r²SCAN", "program": "our DFT code", "known_error": "In our tests on 74 crystals, none a known magnet or with a U, 83 quadrupole couplings lay typically 10% from the measured ones, but small ones can be far off, and in four salts with nearly degenerate d orbitals Fe's Mössbauer splittings were mostly 1.6 to 3 times too large."}, "notes": ["The gradients are for atoms at rest. Vzz is the tensor's principal value of largest size. A coupling is the size of eQVzz/h, for the isotope's tabulated quadrupole moment Q (Stone, IAEA, INDC(NDS)-0833, 2021).", "The gradient at Ni is less sure than the known error says. In our repeats of gradients over 0.3 × 10²¹ V/m² that passed our other checks, our DFT code's and VASP's sizes differed by over a quarter at 17 of 48 sites of Ni and 12 of 44 of Ir, against 4% of all others.", "The gradients are those of the magnetic state, whose order, uneven filling of the orbitals or slight distortion can give a site a gradient or an asymmetry that the structure's symmetry forbids. Where it makes a site's atoms differ, the largest is given. An NQR line leaves out the hyperfine field of that order, which would split it.", "The remaining notes are on the crystal's structure and ground state.", "r²SCAN can give a metal moments that are too large, or that the real one lacks, and can choose the wrong order."], "caution": "Some of these results are doubtful; see the notes after them.", "values": {"sites": {"Y": {"Vzz_1e21_V_per_m2": -7.9, "asymmetry": 0.02}, "Mn": {"Vzz_1e21_V_per_m2": 6.95, "asymmetry": 0.09, "Vzz_axis": "along c", "isotope": "55Mn", "quadrupole_coupling_size_MHz": 55.4, "highest_NQR_line_MHz": 16.6}, "Ni": {"Vzz_1e21_V_per_m2": 2.32, "asymmetry": 0.14, "isotope": "61Ni", "quadrupole_coupling_size_MHz": 9.09, "highest_NQR_line_MHz": 4.56}}}, "structure": {"cell": {"a": 4.111, "c": 13.73}, "sites": [["Y", "3a", 0, 0, 0], ["Mn", "3b", 0, 0, 0.5], ["Ni", "6c", 0, 0, 0.2007]], "relaxed_in": "r²SCAN", "starting_structure": "a calculated one from the Alexandria database"}, "ground_state": {"method": "r²SCAN", "program": "our DFT code", "energy_above_hull_meV_per_atom": 42, "magnetic_order": "antiferromagnetic"}, "notes_on_the_results": {"notes": ["By Löwdin's projections, Mn's d orbitals hold 5.61 electrons, and dxy + dx²−y² − (dxz + dyz)/2 − dz² is +0.11, with z along the axis of Vzz. These counts move charge from anions to cations, so they compare only between sites with like neighbours, and to about 0.03 electron. A positive imbalance makes Vzz more positive, but uneven p orbitals, which aren't counted, often outweigh it.", "At Y and Ni, a coarser mesh of k-points may change the gradient by up to a quarter, or by 0.04 × 10²¹ V/m² where it is small.", "The remaining notes are on the crystal's structure and ground state.", "In its magnetic order, a distortion strains the crystal by up to 0.8% and shifts atoms by up to 0.01 Å, which is averaged out in the structure that is given."]}, "run_times": {"this_property": ["Our DFT code, r²SCAN single point with electric field gradients, 2 runs (8 atoms, spin-polarised): 1.7 min (1,512 k-points) and 2.7 min (3,200 k-points) on 16 vCPUs (Intel Xeon).", "Our DFT code, r²SCAN single point (8 atoms, 720 k-points, spin-polarised): 49 s on 16 vCPUs (Intel Xeon).", "Together these used 83 vCPU-minutes."]}}